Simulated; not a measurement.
{"formula": "Pd2B", "space_group": "Pnnm", "property": "relaxed structure and formation energy", "method": {"name": "r²SCAN", "program": "dft", "known_error": "On alloys and other crystals with few anions or none in our tests, it missed measured formation enthalpies by 0.05 eV per atom and volumes by 1.5% on average."}, "notes": ["A learned potential took the relaxation's first steps, and DFT finished it. No distortion of lower symmetry was looked for, except any that an order of spins or orbitals brings, so the crystal may be unstable against one.", "The hull is built from a list of measured and predicted phases of these elements, in the same method. Most of those were relaxed by a learned potential and then loosely by DFT, which in a few left the potential's cell as it was.", "In our tests the cohesive energies of 22 transition metals missed by 0.4 eV per atom on average, and a compound carries its elements' errors in proportion.", "The states at the Fermi level are averaged over about 0.1 eV."], "structure": {"cell": {"a": 4.685, "b": 5.16, "c": 3.148}, "sites": [["Pd", "4g", 0.2544, 0.344, 0], ["B", "2a", 0, 0, 0]], "relaxed_in": "r²SCAN", "before_relaxation": {"source": "a measured one from the Crystallography Open Database", "space_group": "Pnnm", "cell": {"a": 4.692, "b": 5.127, "c": 3.11}, "sites": [["Pd", "4g", 0.25, 0.3449, 0], ["B", "2a", 0, 0, 0]]}}, "values": {"formation_energy_eV_per_atom": -0.277, "energy_above_hull_meV_per_atom": 0, "cohesive_energy_eV_per_atom": 5.07, "band_gap_eV": 0.0, "states_at_fermi_level_per_eV_per_atom": 0.26, "unenhanced_sommerfeld_coefficient_mJ_per_K2_per_mol_of_atoms": 0.61, "density_g_per_cm3": 9.76, "volume_Å3_per_atom": 12.68, "magnetic_order": "none", "dimensions_of_bonding": 3, "is_polar": false, "nearest_neighbours_Å": {"Pd–B": 2.11}, "neighbours": {"Pd": "3 B (2 at 2.11 and 1 at 2.14 Å) and 10 Pd at 2.81 to 3.02 Å", "B": "6 Pd (4 at 2.11 and 2 at 2.14 Å) [BPd₆ octahedron, angles 83 to 97°]"}, "lowest_mixture_of_other_formulas": [{"formula": "Pd5B2", "space_group": "C2/c", "share_of_atoms": 0.933, "formation_energy_eV_per_atom": -0.263, "structure_is_from": "the Materials Project"}, {"formula": "B", "share_of_atoms": 0.067}], "energy_above_that_mixture_meV_per_atom": -32}, "measured": ["Measured at an unlisted temperature: a = 4.692 Å, b = 5.127 Å and c = 3.110 Å (Tergenius and Lundström, Journal of Solid State Chemistry, 1980; COD 1511294). The relaxed volume is 1.7% larger. In the measured cell, the relaxed fractional coordinates put every atom within 0.03 Å of its measured place.", "Measured: density 9.93 g/cm³ (anti-CaCl2 type, calculated from lattice constants, X-ray).", "Measured: density 9.93 g/cm³ (orthorhombic, theoretical density from lattice).", "Measured: volume 12.47 Å³/atom (diffraction)."], "notes_on_the_results": {"notes": ["The formation energy is relative to fcc Pd (ferromagnetic in r²SCAN, unlike the real metal; the moments lower it by about 10 meV per atom) and α-rhombohedral B.", "Learned potentials relaxed some other structures of this formula and put them higher, and DFT didn't calculate them. The nearest is in space group P6_3/mmc, and is estimated to lie about 150 meV per atom higher.", "The relaxed crystal is itself among the listed phases, one from the Materials Project, and the Materials Project or the COD lists a sample in its space group.", "No lower state came from starting with parallel spins."]}, "run_times": {"relaxation_and_ground_state": ["r²SCAN single point, 5 runs (6 atoms): from 3 s (400 k-points, light settings) to 30 s (400 k-points, spin-polarised, light settings) on 4 vCPUs (AMD EPYC), summing to 63 s.", "r²SCAN relaxation (6 atoms, 504 k-points, 6 steps): 27 s on 4 vCPUs (AMD EPYC).", "r²SCAN single point with band energies (6 atoms, 540 k-points, bands at 435 k-points): 3 s on 16 vCPUs (AMD EPYC).", "Together these used 6.8 vCPU-minutes."]}}